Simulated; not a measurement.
{"formula": "Ca2Mg7", "space_group": "R-3m", "property": "electric field gradients and quadrupole couplings", "method": {"name": "r²SCAN", "program": "dft", "known_error": "In our tests on 74 crystals, 83 quadrupole couplings of various elements lay typically 10% from the measured ones, and within 25% four times in five, though small ones can be far off."}, "notes": ["The gradients are for atoms at rest. Vzz is the tensor's principal value of largest size. A coupling is the size of eQVzz/h, for the isotope's tabulated quadrupole moment Q (Stone, IAEA, INDC(NDS)-0833, 2021). A site's number counts its element's sites in the structure's order."], "caution": "Some of these results are doubtful; see the notes after them.", "values": {"sites": {"Ca1": {"Vzz_1e21_V_per_m2": 0.19, "asymmetry": 0.0, "isotope": "43Ca", "quadrupole_coupling_size_MHz": 0.19, "highest_NQR_line_MHz": 0.041}, "Ca2": {"Vzz_1e21_V_per_m2": 0.85, "asymmetry": 0.0, "isotope": "43Ca", "quadrupole_coupling_size_MHz": 0.836, "highest_NQR_line_MHz": 0.179}, "Mg1": {"Vzz_1e21_V_per_m2": -0.26, "asymmetry": 0.0, "Vzz_axis": "along c", "isotope": "25Mg", "quadrupole_coupling_size_MHz": 1.27, "highest_NQR_line_MHz": 0.38}, "Mg2": {"Vzz_1e21_V_per_m2": -0.73, "asymmetry": 0.0, "Vzz_axis": "along c", "isotope": "25Mg", "quadrupole_coupling_size_MHz": 3.51, "highest_NQR_line_MHz": 1.05}, "Mg3": {"Vzz_1e21_V_per_m2": -0.63, "asymmetry": 0.0, "Vzz_axis": "along c", "isotope": "25Mg", "quadrupole_coupling_size_MHz": 3.04, "highest_NQR_line_MHz": 0.911}, "Mg4": {"Vzz_1e21_V_per_m2": 0.88, "asymmetry": 0.49, "Vzz_axis": "at right angles to c", "isotope": "25Mg", "quadrupole_coupling_size_MHz": 4.24, "highest_NQR_line_MHz": 1.22}, "Mg5": {"Vzz_1e21_V_per_m2": 0.34, "asymmetry": 0.77, "Vzz_axis": "at right angles to c", "isotope": "25Mg", "quadrupole_coupling_size_MHz": 1.62, "highest_NQR_line_MHz": 0.445}}}, "structure": {"cell": {"a": 6.142, "c": 44.819}, "sites": [["Ca", "6c", 0, 0, 0.3486], ["Ca", "6c", 0, 0, 0.4439], ["Mg", "3a", 0, 0, 0], ["Mg", "6c", 0, 0, 0.1113], ["Mg", "6c", 0, 0, 0.222], ["Mg", "9d", 0.5, 0, 0.5], ["Mg", "18h", 0.1655, 0.8345, 0.7223]], "relaxed_in": "r²SCAN", "starting_structure": "a calculated one from the Alexandria database"}, "ground_state": {"method": "r²SCAN", "program": "dft", "energy_above_hull_meV_per_atom": 28, "magnetic_order": "none"}, "notes_on_the_results": {"notes": ["At Mg1, a coarser mesh of k-points changes the gradient by 8%.", "At Ca1 and Ca2, a coarser mesh of k-points may change the gradient by up to a quarter, or by 0.04 × 10²¹ V/m² where it is small."]}, "run_times": {"this_property": ["r²SCAN single point with electric field gradients, 2 runs (18 atoms): 11 s (242 k-points) and 19 s (512 k-points) on 16 vCPUs (AMD EPYC)."]}}